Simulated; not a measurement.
{"formula": "HfPdSn", "space_group": "F-43m", "property": "quasiparticle band gap", "method": {"name": "G₀W₀ from r²SCAN with the DFT code's correction for the incomplete basis, without phonons or spin–orbit coupling, but for the values that name the coupling", "program": "The DFT code, with the basis correction from", "known_error": "In our tests on 13 compounds of Ru, Pd, Os, Ir or Pt, G₀W₀ from r²SCAN with the basis correction and the self-energy's diagonal alone missed 8 measured band gaps by 0.1 eV on average (by 13% in the median) and by 0.3 at worst, and was too wide in 5 and too narrow in 3. It lay from 0.12 eV below to 0.54 eV above the 5 measured optical gaps, which excitons can lower, and differed from them by 10% in the median. Spin–orbit coupling was included in those tests."}, "notes": ["For the gap with spin–orbit coupling, each band edge is moved as the coupling moves it in r²SCAN."], "structure": {"cell": {"a": 6.323}, "sites": [["Hf", "4a", 0, 0, 0], ["Pd", "4c", 0.25, 0.25, 0.25], ["Sn", "4b", 0.5, 0.5, 0.5]], "relaxed_in": "r²SCAN", "starting_structure": "a measured one from the Crystallography Open Database"}, "values": {"band_gap_eV": 0.54, "gap_type": "indirect", "valence_top_at": "Γ", "conduction_bottom_at": "X", "least_direct_gap_eV": 1.67, "least_direct_gap_at": "X", "numerical_error_eV": 0.25, "quasiparticle_weight_at_valence_top": 0.77, "quasiparticle_weight_at_conduction_bottom": 0.76, "gap_between_the_same_states_in_r²SCAN_eV": 0.48, "gap_between_the_same_states_with_bare_exchange_eV": 3.3, "band_gap_with_spin_orbit_eV": 0.54, "least_direct_gap_with_spin_orbit_eV": 1.48}, "ground_state": {"method": "r²SCAN", "program": "dft", "energy_above_hull_meV_per_atom": 0, "band_gap_eV": 0.48, "band_gap_with_spin_orbit_eV": 0.48, "magnetic_order": "none"}, "notes_on_the_results": {"notes": ["On 216 k-points, with the screening and the empty bands cut off at 100 eV, G₀W₀'s gap is an unconverged 0.73 eV between the final edge states. Extrapolating the mesh, from 128 and 216 points, changes that by 0.00 eV. The DFT code's own correction for the incomplete basis, taken from two further runs on that finer mesh, one without it and one with it and with the program's own choice of bands and screening cutoff, changes it by −0.19 eV. The numerical error is about ±0.25 eV, mostly from the basis. The basis's share of that error isn't measured for this crystal, but is taken as 40% of the correction, and at least 0.25 eV.", "The compact d levels of Pd converge very slowly with the basis in GW, so where they form a band edge, the gap rests on the DFT code's correction for that basis, and may be off by a few tenths of an eV. Its accuracy isn't established for Pd, where the error may be larger.", "Spin–orbit coupling changes r²SCAN's gap by under 0.02 eV.", "As is usual, this G₀W₀ takes only the self-energy's diagonal, and linearises the quasiparticle equation. The weights Z are from the runs without the basis correction.", "The DFT code gives the quasiparticle levels and their correction for the basis, and our own scripts extrapolate them in k-points and interpolate them onto a denser mesh of k-points."]}, "run_times": {"this_property": ["G₀W₀@r²SCAN quasiparticle energies with their ground state, 2 runs (3 atoms, 173 bands, 100 eV screening cutoff): 14 s (128 k-points) and 22 s (6×6×6 k-mesh) on 4 vCPUs.", "r²SCAN single point with band energies, 2 runs (3 atoms, 7×7×7 k-mesh): 5 s (bands at 1 k-point) and 7 s (bands at 18 k-points) on 4 vCPUs (AMD EPYC).", "G₀W₀@r²SCAN quasiparticle energies without the basis correction, with their ground state (3 atoms, 6×6×6 k-mesh, 173 bands, 100 eV screening cutoff): 24 s on 4 vCPUs (Intel Xeon).", "G₀W₀@r²SCAN quasiparticle energies with the basis correction, with their ground state (3 atoms, 6×6×6 k-mesh, 130 bands, 100 eV screening cutoff): 39 s on 4 vCPUs (Intel Xeon).", "r²SCAN+SOC single point with band energies (3 atoms, 6×6×6 k-mesh, with a search for the band edges over many further k-points): 12 s on 4 vCPUs (AMD EPYC).", "Together these used 8.2 vCPU-minutes."]}}